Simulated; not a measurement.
{"formula": "RbNaTiO3", "space_group": "C2/c", "property": "relaxed structure and formation energy", "method": {"name": "r²SCAN", "program": "dft", "known_error": "On oxides and halides in our tests, it missed measured formation enthalpies by 0.07 eV per atom and volumes by 1% on average. Its competing phases and elements may have used one too. Put on one zero, their energies agreed within 0.13 meV per atom in nine of ten, but about one magnetic run in fifty ended in another state."}, "notes": ["A learned potential took the relaxation's first steps, and DFT finished it. No distortion of lower symmetry was looked for, except any that an order of spins or orbitals brings, so the crystal may be unstable against one.", "The hull is built from a list of measured and predicted phases of these elements, in the same method. Most of those were relaxed by a learned potential and then loosely by DFT, which in a few left the potential's cell as it was.", "In our tests the cohesive energies of 22 transition metals missed by 0.4 eV per atom on average, and a compound carries its elements' errors in proportion.", "A label such as O1 counts that element's sites, in the structure's order.", "The formation energy is relative to bcc Rb, bcc Na, ω-Ti (lower in r²SCAN than its usual form) and O₂ molecules.", "Our list of phases has no other structure of this formula, so none was compared.", "In a wide-gap oxide of Ti, V, Nb, Ta, Mo or W, the gap in r²SCAN is typically 0 to 15% below the measured edge of absorption, by our tests."], "values": {"formation_energy_eV_per_atom": -2.666, "energy_above_hull_meV_per_atom": 0, "cohesive_energy_eV_per_atom": 5.17, "band_gap_eV": 4.07, "gap_is_direct": false, "least_direct_gap_eV": 4.13, "density_g_per_cm3": 3.8, "volume_Å3_per_atom": 14.87, "magnetic_order": "none", "dimensions_of_bonding": 3, "is_polar": false, "nearest_neighbours_Å": {"Ti–O": 1.76, "Na–O": 2.32, "Rb–O": 2.84}, "neighbours": {"Rb": "10 O at 2.84 to 3.44 Å and 3 Na (2 at 3.26 and 1 at 3.38 Å) [2 more O at 3.57 Å]", "Na": "5 O (2 at 2.32, 1 at 2.33 and 2 at 2.34 Å) [distorted NaO₅ square pyramid]", "Ti": "5 O (1 at 1.76, 2 at 1.94 and 2 at 1.98 Å) [TiO₅ square pyramid]", "O1": "1 Ti at 1.76 Å, 1 Na at 2.33 Å and 4 Rb (2 at 2.84 and 2 at 2.95 Å)", "O2": "2 Ti at 1.94 and 1.98 Å (100° apart), 2 Na at 2.32 and 2.34 Å and 3 Rb (1 at 3.26, 1 at 3.39 and 1 at 3.44 Å)"}, "shortest_distances_of_other_pairs_Å": {"Ti–Ti": 2.99, "Na–Na": 3.23, "Na–Ti": 3.25, "Rb–Ti": 3.5, "Rb–Rb": 3.98}, "lowest_mixture_of_other_formulas": [{"formula": "Na2TiO3", "space_group": "C2/c", "share_of_atoms": 0.5, "formation_energy_eV_per_atom": -2.663, "structure_is_from": "Alexandria"}, {"formula": "Rb2TiO3", "space_group": "Cmcm", "share_of_atoms": 0.5, "formation_energy_eV_per_atom": -2.622, "structure_is_by_analogy": true}], "energy_above_that_mixture_meV_per_atom": -23}, "structure": {"cell": {"a": 5.879, "b": 10.965, "c": 5.54, "beta": 92.3}, "sites": [["Rb", "4e", 0, 0.2326, 0.25], ["Na", "4e", 0, 0.9244, 0.25], ["Ti", "4e", 0, 0.5517, 0.25], ["O", "4e", 0, 0.7118, 0.25], ["O", "8f", 0.2146, 0.4924, 0.4985]], "relaxed_in": "r²SCAN", "before_relaxation": {"source": "a calculated one from the Materials Project", "space_group": "C2/c", "cell": {"a": 5.952, "b": 11.188, "c": 5.586, "beta": 92.68}, "sites": [["Rb", "4e", 0, 0.2325, 0.25], ["Na", "4e", 0, 0.9245, 0.25], ["Ti", "4e", 0, 0.5516, 0.25], ["O", "4e", 0, 0.7104, 0.25], ["O", "8f", 0.2137, 0.4911, 0.4979]]}}, "notes_on_the_results": {"notes": ["Through its 5 O, Na shares edges with 2 Na and 2 Ti, and corners with 5 Ti. Through its 5 O, Ti shares edges with 2 Na and 2 Ti, and corners with 5 Na. That count leaves out Rb.", "The relaxed crystal is itself among the listed phases, one from the Materials Project, and the Materials Project or the COD lists a sample in its space group.", "No moments survive from a start with parallel spins.", "The band gap is indirect, from the zone-boundary point k = (0, 1, 0) to Γ. The least direct gap lies at Γ. Here k is in the reciprocal axes of the conventional cell."]}, "run_times": {"relaxation_and_ground_state": ["r²SCAN single point, 2 runs (12 atoms): 11 s (60 k-points, spin-polarised) and 14 s (240 k-points) on 4 vCPUs (AMD EPYC).", "r²SCAN relaxation (12 atoms, 60 k-points, 5 steps): 12 s on 4 vCPUs (AMD EPYC).", "r²SCAN single point with band energies (12 atoms, 60 k-points, bands at 119 k-points): 9 s on 16 vCPUs (AMD EPYC).", "r²SCAN single point with band energies (12 atoms, 60 k-points, bands at 20 k-points): 9 s on 4 vCPUs (AMD EPYC).", "Together these used 5.5 vCPU-minutes."]}}